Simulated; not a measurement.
{"formula": "NiRuS4", "space_group": "P2_1/c", "property": "band gap and magnetic moments under pressure", "method": {"name": "r²SCAN, from cells of slightly less and more volume with the shape and atoms relaxed, at 0 K", "program": "dft", "known_error": "In our tests of r²SCAN on nine mostly stiff crystals without moments, the gap's dE/d ln V was on average 1.0 eV from the measured one and its dE/dP 7 meV per GPa, though a soft crystal's error per GPa can be many times that, and those tests say nothing of a magnet's slopes."}, "notes": ["The remaining notes are on the crystal's structure and ground state.", "r²SCAN's large moments can open a gap in a chalcogenide or pnictide of Fe, Co or Ni that is really a metal, as FeSe is, though a real gap may also be over twice as wide.", "r²SCAN can choose the wrong magnetic order, or give one to a crystal that really has none."], "structure": {"cell": {"a": 5.663, "b": 5.66, "c": 5.662, "beta": 89.88}, "sites": [["Ni", "2a", 0, 0, 0], ["Ru", "2d", 0.5, 0, 0.5], ["S", "4e", 0.1103, 0.1055, 0.604], ["S", "4e", 0.396, 0.6114, 0.6122]], "relaxed_in": "r²SCAN", "starting_structure": "a calculated one from the Materials Project"}, "values": {"gap_slope_with_pressure_meV_per_GPa": -19.3, "gap_slope_with_log_volume_eV": 2.51, "least_direct_gap_slope_with_log_volume_eV": 2.08, "log_moment_slope_with_log_volume": 0.49, "hydrostatic_bulk_modulus_GPa": 130}, "ground_state": {"method": "r²SCAN", "program": "dft", "energy_above_hull_meV_per_atom": 14, "band_gap_eV": 0.49, "magnetic_order": "antiferromagnetic"}, "notes_on_the_results": {"notes": ["With 2% less and more volume (steps of 0.02 in ln V), and the shape and atoms relaxed, in the same magnetic order, the pressure changes by +2.72 and −2.48 GPa, which is a bulk modulus of 130 GPa. Each 1% of volume changes a by 0.36%, b by 0.32% and c by 0.32%, and the angles too.", "The r²SCAN gap changes by −53 meV when squeezed and by +48 meV when stretched, so dE/d ln V is 2.51 eV and dE/dP is −19.3 meV per GPa.", "The least direct gap changes by −44 meV when squeezed and by +39 meV when stretched, so its dE/d ln V is 2.08 eV and its dE/dP is −16.0 meV per GPa.", "The integral of the spin density's size, which is 0.29 μB per atom, changes by −1.03% when squeezed and by +0.93% when stretched, so d ln m/d ln V is 0.49."]}, "run_times": {"this_property": ["r²SCAN relaxation in a fixed cell, 9 runs (24 atoms, 5×5×5 k-mesh, spin-polarised): from 27 s (2 steps) to 2.5 min (3 steps) on 16 vCPUs, summing to 12 min.", "r²SCAN single point with band energies, 3 runs (24 atoms, 5×5×5 k-mesh, bands at 82 k-points, spin-polarised): 39 to 82 s each on 16 vCPUs, summing to 3.2 min.", "Together these used 4.0 vCPU-hours."]}}